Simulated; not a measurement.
{"formula": "Mn2NiRh9", "space_group": "P4/mmm", "property": "magnetocrystalline anisotropy and orbital moments", "method": {"name": "r²SCAN with spin–orbit coupling, in the projected form, by second variation, summed by tetrahedra", "program": "dft", "known_error": "On 20 ferromagnetic metals in our tests, given their measured structures and orders, it had the measured easy direction for 16 and the anisotropy constant within a factor of two for 10, but another order can reverse its sign. r²SCAN has no unique form for spins that can tilt. On 60 random magnets with small cells, in the DFT code but with smearing, older PAW data and coarser k-meshes, the spin–orbit part in its multicollinear form, which we trust less, differed from the projected form's by a median of 21%, and had the other sign for 6. In the projected form, second variation came within 10% of self-consistent runs for 56 of the 58 of those that had both."}, "notes": ["The anisotropy is for 0 K, and includes the dipolar energy. We haven't tested the orbital moments against measurements.", "An element's sites are numbered as they come in the structure.", "The remaining notes are on the crystal's structure and ground state.", "r²SCAN can give a metal moments that are too large, or that the real one lacks, and can choose the wrong order."], "caution": "The crystal's structure or ground state is in some doubt; see the notes after the results.", "values": {"anisotropy_constant_MJ_per_m3": -0.36, "anisotropy_energy_meV_per_magnetic_atom": -0.12, "easy_plane_at_right_angles_to": "c", "direction_is_clear_of_the_k_point_error": true, "field_that_turns_it_out_of_the_plane_T": 4.4, "spin_magnetisation_T": 0.21, "orbital_moments_μB": {"spins along c": {"Mn": 0.022, "Ni": 0.058, "Rh1": 0.035, "Rh2": 0.002, "Rh3": 0.011, "Rh4": 0.029}, "spins along a": {"Mn": 0.026, "Ni": 0.058, "Rh1": 0.036, "Rh2": 0.004, "Rh3": 0.013, "Rh4": 0.027}}}, "structure": {"cell": {"a": 3.775, "c": 11.382}, "sites": [["Mn", "2g", 0, 0, 0.3315], ["Ni", "1a", 0, 0, 0], ["Rh", "1c", 0.5, 0.5, 0], ["Rh", "2e", 0, 0.5, 0.5], ["Rh", "2h", 0.5, 0.5, 0.3321], ["Rh", "4i", 0, 0.5, 0.1625]], "relaxed_in": "r²SCAN", "starting_structure": "a calculated one from the Alexandria database"}, "ground_state": {"method": "r²SCAN", "program": "dft", "energy_above_hull_meV_per_atom": 30, "magnetic_order": "ferrimagnetic"}, "notes_on_the_results": {"notes": ["In the calculated order, spins are opposed in half of the Mn–Ni pairs at 3.77 Å and in none of the Mn–Mn pairs at 3.77 Å. The real crystal's pattern can be another.", "Spin–orbit coupling is added to the collinear state by second variation. In r²SCAN the spin moments within atomic spheres are Mn 3.72 and −3.69; Ni 1.01; Rh1 0.44; Rh2 −0.03; Rh3 0.14 and 0.08; Rh4 0.41 and 0.26 μB. The magnetic atoms are taken to be those of Mn and Ni.", "The spins lie in the plane at right angles to c. Along c they cost 0.123 meV per magnetic atom more, so K = −0.363 MJ/m³, to within about 0.066 from the k-points and how they are summed.", "In meV per magnetic atom, the energy along a less that along c is made of −0.027 from spin–orbit coupling in second variation with smearing, −0.026 from removing the smearing and −0.069 from the dipolar fields between the atoms (without a sample's shape). Half the change in each element's spin–orbit energy is Mn −0.013, Ni +0.020, Rh −0.023. That splits what two elements cause together equally between them, and would add up to the first part if second order were exact. Here the shares add up to −0.016, which is far from it, so they are at best a rough guide to which element causes the anisotropy.", "Orbital moments are means over a site's atoms, projected on orthogonalised (Löwdin) atomic orbitals, in second variation, and positive where parallel to the atom's spin.", "As a magnet it has no easy axis, and so no magnetic hardness.", "The dipolar part is summed over the spin density of the run without spin–orbit coupling. It leaves out each atom's field on itself, taking an atom to be all the points that lie nearest to it.", "In its projected form, r²SCAN sees the spin density only along the direction that is being tested, so a tilt of the spins away from that direction has no exchange field.", "The finest k-mesh has 7,776 points. The directions' energies are summed on it by tetrahedra, which have no smearing but converge more slowly with the k-mesh. The density, the spin and orbital moments and the elements' shares have a Gaussian smearing of 0.1 eV. The PAW data and the cutoff, of 528 eV, are the defaults of the DFT code.", "The remaining notes are on the crystal's structure and ground state.", "In its magnetic order, a distortion shifts atoms by up to 0.04 Å, which is averaged out in the structure that is given."]}, "run_times": {"this_property": ["r²SCAN single point (12 atoms, 288 k-points, spin-polarised): 63 s on 8 vCPUs (Intel Xeon).", "NumPy and SciPy, dipolar sum over the spin density: 8 s on 8 vCPUs (Intel Xeon).", "r²SCAN single point with force-theorem magnetic anisotropy, continued from the converged state, 2 runs (12 atoms, 288 k-points, spin-polarised): 8.2 min (2,304-point k-mesh for the non-self-consistent bands) and 20 min (7,776-point k-mesh for the non-self-consistent bands) on 8 vCPUs (Intel Xeon).", "Together these used 4.0 vCPU-hours."]}}